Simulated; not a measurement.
{"formula": "La6NiAs2", "space_group": "P-62m", "property": "electric field gradients and quadrupole couplings", "method": {"name": "r²SCAN+rVV10", "program": "our DFT code", "known_error": "These runs use our DFT code's usual PAW data, as the ground state did."}, "notes": ["The gradients are for atoms at rest. Vzz is the tensor's principal value of largest size. A coupling is the size of eQVzz/h, for the isotope's tabulated quadrupole moment Q (Stone, IAEA, INDC(NDS)-0833, 2021). A site's number counts its element's sites in the structure's order."], "caution": "Some of these results are doubtful; see the notes after them.", "structure": {"cell": {"a": 8.235, "c": 4.214}, "sites": [["La", "3f", 0.434, 0, 0], ["La", "3g", 0.7633, 0, 0.5], ["Ni", "1a", 0, 0, 0], ["As", "2d", "1/3", "2/3", 0.5]], "relaxed_in": "r²SCAN+rVV10", "starting_structure": "a calculated one from the Alexandria database"}, "values": {"sites": {"La1": {"Vzz_1e21_V_per_m2": 16.3, "asymmetry": 0.38, "isotope": "139La", "quadrupole_coupling_size_MHz": 81.2, "highest_NQR_line_MHz": 17.1}, "La2": {"Vzz_1e21_V_per_m2": -7.58, "asymmetry": 0.95, "isotope": "139La", "quadrupole_coupling_size_MHz": 37.7, "highest_NQR_line_MHz": 7.3}, "Ni": {"Vzz_1e21_V_per_m2": 4.43, "asymmetry": 0.06, "isotope": "61Ni", "quadrupole_coupling_size_MHz": 17.4, "highest_NQR_line_MHz": 8.69}, "As": {"Vzz_1e21_V_per_m2": -2.24, "asymmetry": 0.33, "Vzz_axis": "along c", "isotope": "75As", "quadrupole_coupling_size_MHz": 16.9, "highest_NQR_line_MHz": 8.58}}}, "ground_state": {"method": "r²SCAN+rVV10", "program": "our DFT code", "energy_above_hull_meV_per_atom": 52, "magnetic_order": "antiferromagnetic", "kind_of_order_is_decided_in_this_method": false}, "notes_on_the_results": {"notes": ["By Löwdin's projections in our DFT code, As's p orbital along the axis of Vzz holds 1.30 electrons, and the two across it 1.26 each on average. These counts move charge from anions to cations, so they compare only between sites with like neighbours, and to about 0.03 electron. In our tests an imbalance of under 0.2 electron followed the gradient poorly.", "The gradient at Ni is less sure than the known error says. In our repeats of gradients over 0.3 × 10²¹ V/m² that passed our other checks, our DFT code's and VASP's sizes differed by over a quarter at 17 of 48 sites of Ni, against 4% of the sites of most other elements.", "At La1, La2 and Ni, a coarser mesh of k-points may change the gradient by up to a quarter, or by 0.04 × 10²¹ V/m² where it is small.", "The gradients are those of the magnetic state, whose order, uneven filling of the orbitals or slight distortion can give a site a gradient or an asymmetry that the structure's symmetry forbids. Where it makes a site's atoms differ, the largest is given. Vzz runs from −2.24 to −2.10 at As and from −7.58 to +5.52 at La2. An NQR line leaves out the hyperfine field of that order, which would split it.", "Where the asymmetry is near 1, Vzz's sign and axis say little.", "The remaining notes are on the crystal's structure and ground state.", "The magnetic order is undecided, since the lowest states are too close to rank with confidence. DFT often gives a metal weak moments that the real one lacks, so this one's may not be real.", "In its magnetic order, a distortion strains the crystal by up to 0.4% and shifts atoms by up to 0.02 Å, which is averaged out in the structure that is given."]}, "run_times": {"this_property": ["Our DFT code, r²SCAN+rVV10 single point with electric field gradients (18 atoms, 396 k-points, spin-polarised): 11 min on 16 vCPUs (Intel Xeon).", "Our DFT code, r²SCAN+rVV10 single point with electric field gradients on a coarser k-mesh as a check (18 atoms, 180 k-points, spin-polarised): 9.0 min on 16 vCPUs (Intel Xeon).", "Our DFT code, r²SCAN+rVV10 single point, 2 runs (18 atoms, 216 k-points, spin-polarised): 8.9 to 12 min each on 16 vCPUs (AMD EPYC).", "Together these used 11 vCPU-hours."]}}